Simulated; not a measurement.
{"formula": "HoBi2O4Br", "space_group": "P4/mmm", "property": "elastic stiffness", "method": {"name": "r²SCAN, from the stresses under strains of about 1% with the atoms relaxed, at 0 K", "program": "our DFT code", "known_error": "In our tests of r²SCAN on semiconductors and insulators without moments, the bulk modulus was typically 6% from the measured one (167 crystals), and the shear modulus 4%, mostly too high (57)."}, "notes": ["The constants are the independent ones, in Voigt's notation, with x along a and y in the plane of a and b.", "The first three moduli are a polycrystal's, as Hill's means of Reuss's and Voigt's bounds, and they give the sound speeds and the Debye temperature. The hydrostatic bulk modulus is a single crystal's, in the limit of zero pressure. The minimum conductivity is Cahill's estimate of what vibrations alone would carry in the same solid fully disordered, at high temperature, and isn't the crystal's.", "An elastically stable crystal can still have unstable vibrations.", "With 4f held in the core, any softening from those electrons' order or their response to a strain is left out. In our tests on 19 such crystals of trivalent lanthanides, eight of them elements, the bulk modulus was typically 4% from the measured one.", "The values leave out spin–orbit coupling.", "The remaining notes are on the crystal's structure and ground state.", "Ho is calculated as trivalent, with its 4f electrons held in the core, so their moment and levels are left out. Its PAW file is pslibrary's, regenerated with an added f projector that was set by agreement with VASP.", "The gap in r²SCAN is typically 20 to 30% too narrow, by our tests.", "With spin–orbit coupling a gap in r²SCAN is usually too narrow, so it needn't be nearer the real one than the gap without.", "The ground state's values with spin–orbit coupling are our DFT code's without it, plus the changes that VASP finds in r²SCAN, since our DFT code can't add it with our PAW files that hold 4f electrons in the core."], "caution": "The crystal's structure or ground state is in some doubt; see the notes after the results.", "structure": {"cell": {"a": 3.867, "c": 9.248}, "sites": [["Ho", "1a", 0, 0, 0], ["Bi", "2h", 0.5, 0.5, 0.2671], ["O", "4i", 0, 0.5, 0.1473], ["Br", "1b", 0, 0, 0.5]], "relaxed_in": "r²SCAN", "starting_structure": "a measured one from the Crystallography Open Database"}, "values": {"bulk_modulus_GPa": 76.0, "shear_modulus_GPa": 42.8, "young_modulus_GPa": 108, "poisson_ratio": 0.26, "elastically_stable": true, "elastic_constants_GPa": {"C11": 177, "C12": 94.5, "C13": 33.1, "C33": 85.0, "C44": 27.7, "C66": 90.5}, "density_g_per_cm3": 8.73, "hydrostatic_bulk_modulus_GPa": 67.6, "bulk_modulus_bounds_GPa": [67.6, 84.5], "shear_modulus_bounds_GPa": [37.9, 47.7], "universal_anisotropy_index": 1.5, "bulk_over_shear_modulus": 1.77, "young_moduli_along_x_y_z_GPa": [124, 124, 76.9], "linear_compressibilities_along_x_y_z_per_TPa": [2.48, 2.48, 9.83], "longitudinal_sound_speed_km_per_s": 3.91, "transverse_sound_speed_km_per_s": 2.22, "mean_sound_speed_km_per_s": 2.46, "debye_temperature_K": 284, "minimum_lattice_thermal_conductivity_W_per_m_K": 0.69}, "ground_state": {"method": "r²SCAN", "program": "our DFT code", "energy_above_hull_meV_per_atom": 0, "magnetic_order_without_4f_moments": "none"}, "notes_on_the_results": {"notes": ["The remaining notes are on the crystal's structure and ground state.", "The ground state's band edges weren't searched for again with spin–orbit coupling, so its gap with that may be too wide."]}, "run_times": {"this_property": ["Our DFT code, r²SCAN relaxation in a fixed cell for the elastic constants (8 atoms, 128 k-points, 5 steps): 13 s on 16 vCPUs (AMD EPYC).", "Our DFT code, r²SCAN relaxation in a fixed cell for the elastic constants, 4 runs (8 atoms, 128 k-points): from 15 s (1 step) to 26 s (5 steps) on 4 vCPUs (AMD EPYC), summing to 82 s.", "Together these used 8.9 vCPU-minutes."]}}